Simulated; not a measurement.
{"material": "amorphous Zn₅₇Mg₂₈W₈Ga₇ oxide", "family": "amorphous oxide semiconductors", "design": {"base": "Zn", "second": "W", "second_percent": 8, "third": "Ga", "third_percent": 7, "fourth": "Mg", "fourth_percent": 28}, "nominal_atomic_percent": {"Ga": 3.19, "Mg": 12.76, "O": 54.44, "W": 3.64, "Zn": 25.97}, "method": "One cell of this glass, which learned potentials quenched from the melt and DFT then relaxed. One cell's values scatter about the glass's. Springs kept the hot anions from pairing. So fast a quench leaves more disorder than a real glass has, and the composition may really crystallise or unmix. VASP then calculated the cells in r²SCAN+rVV10 at one k-point, without spin. A cell counts as relaxed if no force is over 0.15 eV/Å. A learned potential proposes how the ions follow a strain or a field, and directions in which it slides are pinned. That can leave one cell's modulus a fifth too high. The moduli are Voigt's averages, an upper bound. Neighbours are counted within 1.32 times the cation's usual distance to its three nearest anions, and their means are over the cations. The mean bond length averages each kind of bond's median. The formation energy is from the elements' crystals and molecules, whose runs had their own cutoff and k-meshes, with no correction. The electrons' responses are plain r²SCAN's. The spectrum is of independent electrons on a finer mesh, with the empty bands raised by HSE06's shift. Tauc's line is fitted where α is 30,000 to 200,000 per cm, and no gap is given where it ends well below the cells' lowest transitions. The index is at 633 nm, from ε∞ in a finite field, with that spectrum's dispersion.", "check_against_measurements": {"summary": "Against measurements on dense films and bulk glasses of oxides and oxynitrides, this method's mean error, and its root-mean-square error in a change, were: density 1% low and 5% (45 cases); Young's modulus 18% low and 21% (29 cases); index 1% high and 3% (34 cases); dielectric constant κ 3% low and 37% (76 cases); Tauc gap 13% low and 23% (31 cases, and 1 with no value). Over amorphous materials of all sorts, they were 1% high and 2% for 50 bond lengths, and 1% high and 13% for 53 coordination numbers. No formation energy or thermal conductivity was compared.", "properties": {"density": {"bar": "met", "least_change_taken_as_resolved": "12%"}, "Young's modulus": {"bar": "missed, with an error in a change of 21% (23% among films), against a bar of 11% and 64% for predicting no change", "least_change_taken_as_resolved": "26%"}, "refractive index": {"bar": "missed, with an error in a change of 4.1% among films, against a bar of 3.5% and 19% for predicting no change", "least_change_taken_as_resolved": "7%"}, "dielectric constant κ": {"bar": "missed, with an error in a change of 37% (45% among films), against a bar of 15% and 90% for predicting no change", "least_change_taken_as_resolved": "57%"}, "mean bond length": {"bar": "missed, with an error in a change of 2.7% among films, against a bar of 2% and 22% for predicting no change", "least_change_taken_as_resolved": "4%"}, "mean coordination number": {"bar": "missed, with an error in a change of 13% (15% among films), against a bar of 10% and 69% for predicting no change", "least_change_taken_as_resolved": "17%"}}}, "atoms_in_the_cell": {"Ga": 4, "Mg": 12, "O": 56, "W": 4, "Zn": 26}, "density_g_per_cm3": 5.359, "youngs_modulus_gpa": 104.472, "mean_coordination": 4.478, "mean_bond_length_angstrom": 1.974, "formation_energy_ev_per_atom": -2.052, "static_dielectric_constant": 12.226, "refractive_index": 1.96, "bulk_modulus_gpa": 104.489, "shear_modulus_gpa": 39.176, "electronic_dielectric_constant": 3.679, "hse06_gap_between_levels_at_gamma_ev": 3.331, "failures": [], "structure_from_the_learned_potential": {"cubic_cell_side_angstrom": 10.671, "positions_angstrom": {"Ga": [[8.394, 0.746, 1.19], [2.881, 9.849, 2.739], [3.482, 5.982, 5.728], [7.087, 2.028, 6.558]], "Mg": [[1.201, 4.25, 7.583], [8.811, 4.409, 7.856], [5.377, 8.022, 4.39], [7.909, 10.382, 4.292], [7.289, 10.054, 9.363], [7.682, 8.399, 1.765], [3.776, 6.015, 10.128], [6.718, 2.734, 10.439], [9.553, 4.519, 3.204], [3.423, 5.869, 2.574], [1.63, 4.259, 1.026], [1.744, 1.105, 6.36]], "O": [[2.669, 4.596, 9.056], [0.349, 8.479, 7.607], [2.493, 2.599, 7.572], [3.443, 7.372, 6.884], [4.692, 4.656, 6.2], [2.752, 2.116, 4.901], [5.164, 3.236, 9.07], [2.366, 6.051, 0.862], [5.46, 6.159, 9.025], [2.767, 10.228, 7.032], [9.163, 0.357, 10.061], [6.768, 7.277, 3.079], [3.563, 7.992, 9.803], [7.9, 1.677, 4.892], [10.018, 0.45, 2.042], [10.423, 5.856, 7.4], [7.596, 4.559, 3.464], [3.755, 9.684, 4.29], [5.302, 1.5, 6.487], [10.147, 3.033, 7.266], [6.656, 6.905, 5.771], [2.571, 4.062, 2.752], [6.83, 8.558, 0.007], [2.238, 0.904, 2.345], [10.609, 7.319, 10.055], [10.406, 4.709, 1.406], [0.232, 0.573, 5.184], [5.991, 4.094, 0.982], [9.894, 6.244, 4.099], [1.853, 5.028, 5.837], [7.231, 3.899, 6.738], [8.43, 6.077, 8.809], [5.184, 4.946, 3.414], [1.648, 8.638, 2.168], [5.87, 9.428, 8.041], [7.84, 6.037, 1.014], [8.143, 1.104, 7.752], [0.158, 2.59, 9.886], [7.432, 10.283, 2.378], [8.13, 2.542, 1.556], [3.684, 6.928, 4.188], [6.672, 0.806, 0.042], [8.375, 3.173, 9.405], [8.77, 8.914, 5.297], [2.839, 2.765, 0.277], [8.494, 8.623, 8.322], [1.016, 8.169, 5.028], [5.333, 1.683, 3.172], [10.552, 3.06, 3.988], [0.321, 0.621, 7.947], [4.147, 9.997, 1.339], [3.636, 0.974, 9.305], [4.974, 6.562, 1.252], [6.26, 9.692, 5.067], [1.433, 9.819, 10.387], [9.636, 8.196, 1.83]], "W": [[9.751, 1.601, 8.797], [9.806, 7.374, 8.461], [6.285, 5.494, 2.064], [3.41, 2.85, 9.223]], "Zn": [[5.715, 0.397, 1.694], [8.209, 7.157, 4.524], [9.786, 6.465, 1.015], [9.335, 3.565, 0.369], [1.635, 3.735, 4.396], [1.662, 9.734, 8.52], [0.45, 6.408, 5.622], [3.508, 2.382, 2.97], [0.085, 9.674, 1.088], [5.837, 4.814, 7.801], [10.491, 9.484, 5.868], [7.039, 6.771, 9.953], [2.692, 0.506, 0.369], [4.716, 7.853, 8.187], [4.943, 8.532, 0.353], [2.749, 8.747, 5.694], [0.216, 7.879, 3.304], [7.121, 8.749, 6.59], [3.989, 2.915, 6.068], [4.52, 0.069, 7.722], [6.445, 5.058, 5.117], [9.754, 2.161, 5.527], [0.512, 1.252, 3.303], [1.998, 7.891, 0.325], [5.023, 0.441, 4.737], [7.084, 2.648, 3.251]]}}, "structure_relaxed_by_dft": {"cubic_cell_side_angstrom": 10.653, "positions_angstrom": {"Ga": [[8.369, 0.756, 1.188], [2.873, 9.823, 2.736], [3.481, 5.969, 5.723], [7.068, 2.023, 6.551]], "Mg": [[1.198, 4.24, 7.574], [8.801, 4.4, 7.829], [5.377, 8.011, 4.396], [7.899, 10.363, 4.293], [7.292, 10.033, 9.348], [7.657, 8.404, 1.773], [3.752, 6.015, 10.101], [6.701, 2.738, 10.402], [9.528, 4.513, 3.193], [3.404, 5.874, 2.569], [1.624, 4.25, 1.037], [1.748, 1.094, 6.349]], "O": [[2.672, 4.59, 9.033], [0.369, 8.442, 7.597], [2.486, 2.585, 7.56], [3.441, 7.362, 6.881], [4.693, 4.644, 6.19], [2.739, 2.104, 4.889], [5.163, 3.228, 9.043], [2.354, 6.038, 0.853], [5.443, 6.146, 9.019], [2.775, 10.207, 7.009], [9.154, 0.34, 10.044], [6.753, 7.265, 3.076], [3.539, 7.988, 9.771], [7.883, 1.666, 4.881], [9.999, 0.458, 2.029], [10.402, 5.832, 7.398], [7.575, 4.559, 3.458], [3.769, 9.665, 4.279], [5.284, 1.5, 6.476], [10.133, 3.018, 7.253], [6.643, 6.895, 5.771], [2.561, 4.071, 2.757], [6.831, 8.542, 0.009], [2.242, 0.908, 2.334], [10.592, 7.311, 10.061], [10.391, 4.7, 1.405], [0.244, 0.573, 5.169], [5.968, 4.105, 0.953], [9.88, 6.229, 4.088], [1.849, 5.013, 5.838], [7.224, 3.895, 6.721], [8.417, 6.059, 8.797], [5.163, 4.933, 3.404], [1.628, 8.62, 2.163], [5.874, 9.418, 8.045], [7.834, 6.011, 1.023], [8.129, 1.089, 7.743], [0.167, 2.581, 9.866], [7.409, 10.275, 2.385], [8.104, 2.557, 1.542], [3.68, 6.928, 4.182], [6.659, 0.808, 0.033], [8.367, 3.157, 9.371], [8.773, 8.895, 5.279], [2.844, 2.784, 0.292], [8.485, 8.606, 8.292], [1.019, 8.153, 5.02], [5.322, 1.69, 3.169], [10.523, 3.057, 3.972], [0.324, 0.596, 7.916], [4.142, 9.968, 1.334], [3.627, 0.968, 9.298], [4.949, 6.571, 1.264], [6.257, 9.674, 5.072], [1.423, 9.803, 10.359], [9.598, 8.201, 1.834]], "W": [[9.743, 1.582, 8.777], [9.797, 7.353, 8.456], [6.269, 5.493, 2.059], [3.399, 2.841, 9.213]], "Zn": [[5.694, 0.402, 1.685], [8.2, 7.142, 4.52], [9.774, 6.463, 1.038], [9.312, 3.579, 0.353], [1.623, 3.724, 4.395], [1.695, 9.684, 8.503], [0.449, 6.398, 5.62], [3.505, 2.391, 2.965], [0.063, 9.664, 1.058], [5.829, 4.798, 7.797], [10.486, 9.474, 5.883], [7.032, 6.748, 9.938], [2.681, 0.497, 0.374], [4.723, 7.845, 8.171], [4.936, 8.508, 0.341], [2.755, 8.725, 5.67], [0.198, 7.886, 3.308], [7.132, 8.741, 6.597], [3.969, 2.912, 6.06], [4.521, 0.07, 7.714], [6.433, 5.046, 5.112], [9.738, 2.152, 5.512], [0.513, 1.256, 3.285], [1.974, 7.88, 0.32], [5.019, 0.443, 4.732], [7.072, 2.645, 3.247]]}}, "run_times": ["melt and quench on the learned potential PET-MAD-S 1.6 (with VASP's single points, to correct its pressure), 6 runs (99 to 102 atoms): 1,449 to 3,388 s each on 16 vCPUs (AMD EPYC, Intel Xeon).", "r²SCAN+rVV10 relaxation in VASP, 6 runs (99 to 102 atoms): 469 to 1,205 s each on 16 vCPUs (AMD EPYC, Intel Xeon).", "r²SCAN response to a field in VASP, 4 runs (99 to 102 atoms): 1,903 to 2,689 s each on 16 vCPUs (AMD EPYC).", "r²SCAN+rVV10 force constants in VASP, 4 runs (99 to 102 atoms): 971 to 1,442 s each on 16 vCPUs (AMD EPYC).", "r²SCAN+rVV10 elastic constants in VASP, 6 runs (99 to 102 atoms): 1,736 to 2,709 s each on 16 vCPUs (AMD EPYC, Intel Xeon).", "HSE06 levels in VASP, 4 runs (99 to 102 atoms): 224 to 425 s each on 16 vCPUs (AMD EPYC).", "r²SCAN optical spectrum in VASP, 4 runs (99 to 102 atoms): 1,282 to 1,826 s each on 16 vCPUs (AMD EPYC, Intel Xeon)."]}